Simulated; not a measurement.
{"formula": "CaPd2P2", "space_group": "I4/mmm", "property": "core-level binding energy in X-ray photoemission", "of": {"line": "P 2p3/2"}, "method": {"name": "HSE06 without the valence electrons' spin–orbit coupling, with a core electron lifted to the Fermi level on one atom in a supercell of 40 atoms, and the valence electrons relaxed (ΔSCF)", "program": "dft", "known_error": "In our tests without moments, this calculation in HSE06 missed 25 measured lines of B to Ti by 0.45 eV on average, mostly on the low side."}, "notes": ["The energies are the calculation's own, with no measured line to set their scale. In the supercell, the DFT code's search for a lower state of the electrons was off. Satellites, vibrations and surfaces are left out."], "caution": "The crystal's structure or ground state is in some doubt; see the notes after the results.", "values": {"binding_energy_from_the_fermi_level_eV": 129.32, "counted_from": "the Fermi level"}, "structure": {"cell": {"a": 4.143, "c": 9.705}, "sites": [["Ca", "2a", 0, 0, 0], ["Pd", "4d", 0, 0.5, 0.25], ["P", "4e", 0, 0, 0.3884]], "relaxed_in": "r²SCAN", "starting_structure": "a calculated one from the Materials Project"}, "ground_state": {"method": "r²SCAN", "program": "dft", "energy_above_hull_meV_per_atom": 0, "magnetic_order": "none"}, "notes_on_the_results": {"notes": ["The same calculation in plain r²SCAN gives 131.21 eV. Part of that difference is the core's own, and alike in all of the element's crystals.", "The remaining notes are on the crystal's structure and ground state.", "Learned potentials relaxed some other structures of this formula and put them higher, and DFT didn't calculate them, so one may still be lower."]}, "run_times": {"this_property": ["HSE06 single point (5 atoms, 256 k-points): 20 s on 16 vCPUs (AMD EPYC).", "HSE06 ΔSCF core-level binding energy from a ground state and a spin-polarised core-hole run (40 atoms, 32 k-points): 13 min on 32 vCPUs (AMD EPYC).", "r²SCAN single point (5 atoms, 256 k-points): 4 s on 4 vCPUs (Intel Xeon).", "r²SCAN ΔSCF core-level binding energy from a ground state and a spin-polarised core-hole run (40 atoms, 32 k-points): 63 s on 16 vCPUs (AMD EPYC).", "Together these used 7.4 vCPU-hours."]}}